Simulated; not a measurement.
{"formula": "C12H13F3N2O5", "space_group": "P1", "property": "spin–orbit splittings at the band edges", "method": {"name": "r²SCAN with spin–orbit coupling", "program": "dft", "known_error": "In our tests on 11 semiconductors with no atom heavier than tellurium, r²SCAN's split-off energies were typically 5% under the measured ones (in Carrier and Wei, arXiv:cond-mat/0403409), while its gaps are usually too narrow, and its spin splittings have had only one test against measurement (Sakano et al., arXiv:1205.3005)."}, "notes": ["The bands, and so the gap, were made self-consistent with spin–orbit coupling, with no atom moved.", "Coordinates of k are in the reciprocal axes of the conventional cell.", "The remaining notes are on the crystal's structure and ground state.", "In a crystal of molecules, the gap in r²SCAN+rVV10 was typically 35 to 45% narrower than by G₀W₀ in our tests."], "values": {"r²SCAN_gap_without_the_coupling_eV": 2.62, "r²SCAN_gap_with_the_coupling_eV": 2.62, "valence_top_at": "Γ", "conduction_bottom_at": "near k = (0, 0.51, 0.12)", "valence_spin_splitting_meV": 0, "valence_spin_splitting_coefficient_α_eV_Å": "under 0.05", "conduction_spin_splitting_meV": 0, "conduction_spin_splitting_coefficient_α_eV_Å": "under 0.05"}, "structure": {"cell": {"a": 4.838, "b": 6.191, "c": 11.239, "alpha": 76.39, "beta": 81.12, "gamma": 75.93}, "sites": [["C", "1a", 0, 0, 0], ["C", "1a", 0.0069, 0.0767, 0.8733], ["C", "1a", 0.0269, 0.9872, 0.581], ["C", "1a", 0.1116, 0.0725, 0.0862], ["C", "1a", 0.1254, 0.2503, 0.7955], ["C", "1a", 0.2642, 0.2442, 0.0632], ["C", "1a", 0.2846, 0.3955, 0.8313], ["C", "1a", 0.3361, 0.3842, 0.9531], ["C", "1a", 0.4973, 0.4603, 0.3674], ["C", "1a", 0.6567, 0.6075, 0.2604], ["C", "1a", 0.8017, 0.8436, 0.607], ["C", "1a", 0.9087, 0.221, 0.6162], ["H", "1a", -0.0316, 0.0925, 0.3974], ["H", "1a", 0.0782, -0.0154, 0.181], ["H", "1a", 0.2031, 0.8906, 0.6345], ["H", "1a", 0.2166, 0.8471, 0.4306], ["H", "1a", 0.2016, 0.4209, 0.6213], ["H", "1a", 0.302, 0.0989, 0.427], ["H", "1a", 0.3402, 0.2732, 0.1429], ["H", "1a", 0.4561, 0.5081, 0.9588], ["H", "1a", 0.572, 0.6877, 0.7399], ["H", "1a", 0.7103, 0.2165, 0.6765], ["H", "1a", 0.8555, 0.3506, 0.534], ["H", "1a", 0.89, 0.8612, 0.0356], ["H", "1a", 0.9037, 0.9852, 0.8284], ["O", "1a", 0.3063, 0.5608, 0.4344], ["O", "1a", 0.3776, 0.5379, 0.7424], ["O", "1a", 0.5797, 0.2506, 0.3717], ["O", "1a", 0.7113, 0.7978, 0.725], ["O", "1a", 0.72, 0.7806, 0.5267], ["N", "1a", 0.1017, 0.2987, 0.6739], ["N", "1a", 0.1369, 1.0101, 0.4491], ["F", "1a", 0.5847, 0.594, 0.1512], ["F", "1a", 0.5964, 0.8282, 0.2655], ["F", "1a", 0.9426, 0.5337, 0.2582]], "relaxed_in": "r²SCAN+rVV10", "starting_structure": "a measured one from the Crystallography Open Database"}, "ground_state": {"method": "r²SCAN+rVV10", "program": "dft", "energy_above_hull_meV_per_atom": 242, "magnetic_order": "none"}, "notes_on_the_results": {"notes": ["Without the coupling, neither edge is a threefold level that lies clear of the other bands, so no split-off energy is given.", "Spins at the valence edge: the band's two branches lie within 1 meV of each other. Near Γ they have no splitting that is linear in k, or one with a coefficient under 0.05 eV Å.", "Spins at the conduction edge: the band's two branches lie within 1 meV of each other. Near the zone-boundary point k = (0, 0.5, 0) they have no splitting that is linear in k, or one with a coefficient under 0.05 eV Å.", "The remaining notes are on the crystal's structure and ground state.", "Its volume ends 8% smaller than in the measured structure from which it began. The calculation leaves out thermal and zero-point expansion."]}, "run_times": {"this_property": ["r²SCAN single point, 2 runs (35 atoms): 6 s (30 k-points) and 19 s (144 k-points) on 16 vCPUs (AMD EPYC).", "r²SCAN single point with band energies, 2 runs (35 atoms, 30 k-points): 10 s (bands at 30 k-points) and 13 s (bands at 124 k-points) on 16 vCPUs (AMD EPYC).", "r²SCAN+SOC single point with band energies (35 atoms, 30 k-points, with a search for the band edges over many further k-points): 62 s on 16 vCPUs (AMD EPYC).", "Together these used 29 vCPU-minutes."]}}